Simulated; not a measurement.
{"material": "amorphous Ti₀.₉Dy₀.₁O₁.₉₅ on Ga₂AsP", "family": "amorphous insulators on silicon, germanium and other cubic channels", "design": {"channel": "Ga2AsP", "host": "Ti", "guest": "Dy", "share": 0.1, "nitrogen": 0}, "what": "one periodic stack of amorphous Ti₀.₉Dy₀.₁O₁.₉₅ and Ga₂AsP(001), with two interfaces", "formula": "Dy4Ga48Ti38As20O94P20", "method": "A stack is periodic, with two abrupt interfaces on Ga₂AsP(001), and has no native oxide, interlayer, hydrogen or fixed charge. Both of the channel's faces end in Ga. The insulator has just enough extra anions to take the electrons of the faces' cut bonds. The channel is an unstrained, ordered cell of eight atoms, and not a random alloy. The insulator was melted and quenched between the faces by the learned potential PET-MAD, with every mass set to 25 u, under restraints that keep the channel whole, its back bonds free of anions, the anions apart and the film unpolarised. Then r²SCAN relaxed it for up to about eight steps at one k-point, with the channel's inner planes held, and lined up the two sides by the potentials at their atoms. The insulator's edges are medians over 6 cells of the glass alone, which PET-MAD quenched and r²SCAN relaxed. They are from PBE0 with 1/ε∞ of exact exchange, in one snapshot of PET-MAD's zero-point and 300 K vibrations. The channel's edges are HSE06's at r²SCAN's lattice, with the valence edge raised as spin–orbit coupling raises r²SCAN's. The code is our DFT code, but for the channel's lattice and spin–orbit shift and the glass's ε∞, which are VASP's.", "check_against_measurements": {"summary": "This method failed its check, against internal photoemission from one group on 12 channels and photoemission from seven groups on silicon. Between channels, a change in the insulator's conduction edge over the channel's valence edge was 0.68 eV off (root mean square), where 0.5 was allowed and predicting no change gives 0.70. A change of insulator was 0.69 eV off for electrons, against 0.64, and 0.87 for holes, against 0.92. Without silica, both were about twice as far off as predicting no change. Against internal photoemission, the conduction edges of insulators other than silica lay 0.5 eV too low on silicon, on average, and 0.5 eV too high on germanium. Barriers for holes were 0.7 eV too high on average, and Al₂O₃'s and HfO₂'s on silicon 0.9 to 2.3 eV too high. Nine of the alloy channels weren't compared, SiGe among them. The channel's gap, which the barrier for electrons subtracts, is unchecked, as are the density, the permittivity and the bonds.", "properties": {}}, "known_limit": "Where our DFT code holds a lanthanide's 4f shell in the core, it uses pslibrary's PAW files with an added f projector. That projector was set by agreement with VASP, so a repeat in VASP isn't wholly independent.", "caveats": ["The potential feels no long-range field, and it sets where the ions near the interface end up, and so the interface's dipole. Melting eight pairs again in r²SCAN moved their mean barriers by up to 0.7 eV, and the standard errors leave that out.", "A stack has a gap if r²SCAN gives it over 0.3 eV at its one k-point. The others are averaged in, and the mean is unsound if they are the majority.", "The learned potential treated Dy as Y. DFT has Dy with its 4f shell in the core, so the edges leave out any 4f levels.", "By our own rule, a cell is partly crystallised if its cations' strongest Bragg peak is over half a perfect crystal's. Glassy ones have 0.15 to 0.4 of it, and some lie between.", "The hybrid's gaps of these glasses can miss those of real films by about 2 eV either way. Silica's is 9.9 eV against a measured 8.9 (Afanas'ev and Stesmans, 2000)."], "this_stack": {"electron_barrier_ev": -0.232, "hole_barrier_ev": 2.972, "r2scan_gap_at_one_k_point_ev": 0.951}, "mean_of_all_stacks": {"electron_barrier_ev": 0.248, "hole_barrier_ev": 2.492, "percent_with_a_gap": 100.0}, "partly_crystallised": false, "strongest_bragg_peak_of_the_cations": 0.184, "mean_atom_of_the_channel_faces": {"bonds_to_insulator_anions": 2.0, "bonds_to_insulator_cations": 0.188, "bonds_along_the_face": 0.0, "share_with_under_four_bonds": 0.0}, "largest_force_left_ev_angstrom": 0.053, "quench_ps": 13.8, "structure_from_learned_potential": {"lattice_angstrom": [[11.115, 0.0, 0.0], [0.0, 11.115, 0.0], [0.0, 0.0, 30.788]], "sites_fractional": [["Ga", 0.9809, 0.9785, 0.4495], ["Ga", 0.2436, 0.276, 0.4587], ["Ga", 0.0003, 0.4809, 0.4534], ["Ga", 0.3012, 0.7793, 0.464], ["Ga", 0.5, 0.9955, 0.4487], ["Ga", 0.7151, 0.2098, 0.4572], ["Ga", 0.4832, 0.4611, 0.453], ["Ga", 0.752, 0.7699, 0.4509], ["P", 0.1313, 0.3812, 0.4049], ["As", 0.3588, 0.1259, 0.4112], ["P", 0.1383, 0.8722, 0.4137], ["As", 0.3811, 0.6248, 0.4122], ["P", 0.6247, 0.3594, 0.4099], ["As", 0.8688, 0.1226, 0.4062], ["P", 0.6266, 0.8794, 0.4029], ["As", 0.8729, 0.6214, 0.4116], ["Ga", 0.0052, 0.2512, 0.3626], ["Ga", 0.2422, 0.0003, 0.3631], ["Ga", 0.0069, 0.7469, 0.3654], ["Ga", 0.2494, 0.5069, 0.3619], ["Ga", 0.4974, 0.2429, 0.3636], ["Ga", 0.7465, 0.0013, 0.359], ["Ga", 0.505, 0.7471, 0.3621], ["Ga", 0.7448, 0.4965, 0.3642], ["P", 0.125, 0.125, 0.3159], ["As", 0.375, 0.375, 0.3159], ["P", 0.125, 0.625, 0.3159], ["As", 0.375, 0.875, 0.3159], ["P", 0.625, 0.125, 0.3159], ["As", 0.875, 0.375, 0.3159], ["P", 0.625, 0.625, 0.3159], ["As", 0.875, 0.875, 0.3159], ["Ga", 0.0044, 0.0, 0.2708], ["Ga", 0.2456, 0.25, 0.2708], ["Ga", 0.0044, 0.5, 0.2708], ["Ga", 0.2456, 0.75, 0.2708], ["Ga", 0.5044, 0.0, 0.2708], ["Ga", 0.7456, 0.25, 0.2708], ["Ga", 0.5044, 0.5, 0.2708], ["Ga", 0.7456, 0.75, 0.2708], ["P", 0.125, 0.375, 0.2256], ["As", 0.375, 0.125, 0.2256], ["P", 0.125, 0.875, 0.2256], ["As", 0.375, 0.625, 0.2256], ["P", 0.625, 0.375, 0.2256], ["As", 0.875, 0.125, 0.2256], ["P", 0.625, 0.875, 0.2256], ["As", 0.875, 0.625, 0.2256], ["Ga", 0.0044, 0.25, 0.1805], ["Ga", 0.2456, 0.0, 0.1805], ["Ga", 0.0044, 0.75, 0.1805], ["Ga", 0.2456, 0.5, 0.1805], ["Ga", 0.5044, 0.25, 0.1805], ["Ga", 0.7456, 0.0, 0.1805], ["Ga", 0.5044, 0.75, 0.1805], ["Ga", 0.7456, 0.5, 0.1805], ["P", 0.125, 0.125, 0.1354], ["As", 0.375, 0.375, 0.1354], ["P", 0.125, 0.625, 0.1354], ["As", 0.375, 0.875, 0.1354], ["P", 0.625, 0.125, 0.1354], ["As", 0.875, 0.375, 0.1354], ["P", 0.625, 0.625, 0.1354], ["As", 0.875, 0.875, 0.1354], ["Ga", 0.9985, 0.0073, 0.088], ["Ga", 0.2486, 0.2459, 0.0913], ["Ga", 0.0095, 0.4989, 0.0882], ["Ga", 0.2455, 0.7489, 0.0917], ["Ga", 0.5138, 0.9931, 0.0881], ["Ga", 0.7513, 0.2453, 0.0891], ["Ga", 0.5078, 0.4959, 0.0932], ["Ga", 0.7522, 0.7509, 0.0869], ["P", 0.1396, 0.3732, 0.045], ["As", 0.3747, 0.1156, 0.0455], ["P", 0.1256, 0.8757, 0.0487], ["As", 0.3848, 0.6262, 0.0512], ["P", 0.6284, 0.3738, 0.0487], ["As", 0.8797, 0.1389, 0.0365], ["P", 0.6403, 0.8827, 0.0383], ["As", 0.8859, 0.6262, 0.0412], ["Ga", 0.0461, 0.2439, 0.9933], ["Ga", 0.2324, 0.0043, 0.0012], ["Ga", 0.9968, 0.7771, 0.9983], ["Ga", 0.2859, 0.4858, 0.0047], ["Ga", 0.4903, 0.2628, 0.008], ["Ga", 0.7814, 0.9948, 0.9855], ["Ga", 0.5308, 0.7251, 0.0045], ["Ga", 0.7345, 0.5098, 0.0029], ["Ti", 0.3431, 0.5201, 0.6773], ["Ti", 0.8193, 0.6402, 0.8283], ["O", 0.2534, 0.9242, 0.9486], ["O", 0.9038, 0.6719, 0.6341], ["O", 0.4999, 0.2517, 0.8671], ["O", 0.973, 0.1206, 0.8925], ["Ti", 0.2084, 0.8819, 0.6716], ["Ti", 0.1338, 0.6837, 0.731], ["O", 0.0358, 0.164, 0.6357], ["Ti", 0.7189, 0.6144, 0.7214], ["Ti", 0.6775, 0.9158, 0.8148], ["O", 0.3212, 0.4032, 0.8101], ["Ti", 0.4384, 0.421, 0.5427], ["Dy", 0.6341, 0.1162, 0.5506], ["O", 0.519, 0.4755, 0.5982], ["O", 0.898, 0.2753, 0.7286], ["O", 0.486, 0.2657, 0.5681], ["O", 0.7782, 0.2017, 0.5125], ["O", 0.3962, 0.4999, 0.7316], ["Ti", 0.9251, 0.8746, 0.7125], ["O", 0.3357, 0.3705, 0.6506], ["O", 0.3213, 0.1602, 0.6312], ["Ti", 0.0522, 0.1369, 0.8324], ["Ti", 0.4495, 0.4936, 0.788], ["Ti", 0.5467, 0.6281, 0.6103], ["O", 0.8938, 0.8944, 0.6462], ["O", 0.0694, 0.3438, 0.9459], ["O", 0.8895, 0.4526, 0.6406], ["Ti", 0.8136, 0.1082, 0.8786], ["O", 0.5399, 0.4953, 0.5083], ["Ti", 0.9527, 0.8814, 0.8155], ["Ti", 0.4646, 0.3385, 0.9207], ["O", 0.5209, 0.2031, 0.9516], ["Ti", 0.964, 0.2386, 0.5088], ["O", 0.6844, 0.7347, 0.5905], ["O", 0.2336, 0.7244, 0.5138], ["O", 0.3419, 0.0887, 0.8747], ["O", 0.0942, 0.7594, 0.9499], ["O", 0.1899, 0.5698, 0.6824], ["Ti", 0.1714, 0.4305, 0.915], ["O", 0.2451, 0.1093, 0.7984], ["Ti", 0.56, 0.8108, 0.5308], ["O", 0.8283, 0.9478, 0.7752], ["O", 0.0628, 0.7737, 0.6809], ["O", 0.0184, 0.4035, 0.7881], ["O", 0.437, 0.8711, 0.4857], ["Ti", 0.4169, 0.7761, 0.8444], ["Dy", 0.5333, 0.0642, 0.8976], ["O", 0.9126, 0.9016, 0.9699], ["O", 0.5775, 0.4483, 0.9132], ["O", 0.3723, 0.3578, 0.4836], ["O", 0.1686, 0.5965, 0.7798], ["Dy", 0.064, 0.9577, 0.9232], ["O", 0.3077, 0.3422, 0.898], ["O", 0.071, 0.5335, 0.5037], ["O", 0.4085, 0.752, 0.9659], ["Ti", 0.9463, 0.3123, 0.619], ["O", 0.8086, 0.2215, 0.6495], ["O", 0.8718, 0.8677, 0.4751], ["O", 0.6104, 0.8698, 0.6597], ["O", 0.4729, 0.708, 0.5662], ["O", 0.5526, 0.9313, 0.7722], ["O", 0.9714, 0.0555, 0.5051], ["O", 0.3372, 0.8653, 0.8053], ["O", 0.8865, 0.1667, 0.819], ["Ti", 0.8658, 0.1316, 0.7579], ["O", 0.8261, 0.5664, 0.7745], ["O", 0.5784, 0.3949, 0.7993], ["O", 0.7287, 0.0495, 0.93], ["O", 0.6949, 0.1985, 0.7548], ["Ti", 0.1846, 0.1013, 0.7397], ["O", 0.8287, 0.9425, 0.8551], ["O", 0.7534, 0.2681, 0.8819], ["O", 0.0214, 0.8137, 0.7591], ["Ti", 0.8947, 0.0712, 0.64], ["O", 0.2314, 0.5509, 0.9518], ["Ti", 0.0216, 0.5468, 0.6482], ["O", 0.5718, 0.3055, 0.6744], ["O", 0.4505, 0.6288, 0.8209], ["O", 0.5387, 0.885, 0.8607], ["Ti", 0.4636, 0.2568, 0.6274], ["O", 0.6725, 0.6281, 0.6625], ["Ti", 0.9153, 0.4397, 0.7452], ["Ti", 0.1574, 0.4596, 0.8129], ["Ti", 0.8631, 0.9455, 0.5324], ["Ti", 0.5037, 0.9624, 0.6274], ["O", 0.991, 0.5495, 0.7112], ["Ti", 0.7149, 0.2879, 0.698], ["Ti", 0.5986, 0.2326, 0.808], ["O", 0.3367, 0.0119, 0.7313], ["O", 0.9507, 0.733, 0.8387], ["Ti", 0.7398, 0.4164, 0.9061], ["O", 0.1525, 0.8853, 0.6168], ["O", 0.9485, 0.3112, 0.5626], ["O", 0.3735, 0.9022, 0.6576], ["O", 0.0987, 0.3872, 0.6328], ["O", 0.3972, 0.3805, 0.9799], ["O", 0.5078, 0.9508, 0.5703], ["O", 0.1923, 0.2399, 0.7093], ["Ti", 0.7583, 0.7612, 0.6402], ["O", 0.7456, 0.4411, 0.7164], ["O", 0.4562, 0.1716, 0.794], ["Ti", 0.1734, 0.5967, 0.541], ["O", 0.1203, 0.5101, 0.8666], ["O", 0.8737, 0.0414, 0.7042], ["O", 0.6568, 0.0857, 0.8392], ["O", 0.1, 0.6352, 0.5981], ["O", 0.646, 0.7255, 0.4936], ["O", 0.7061, 0.7555, 0.8196], ["Ti", 0.3247, 0.219, 0.8444], ["Ti", 0.0203, 0.787, 0.6108], ["O", 0.8035, 0.7646, 0.7111], ["O", 0.9149, 0.3464, 0.4694], ["O", 0.1198, 0.9961, 0.6988], ["O", 0.4355, 0.648, 0.658], ["O", 0.3013, 0.7475, 0.8843], ["O", 0.5607, 0.1165, 0.6285], ["O", 0.584, 0.6516, 0.7449], ["O", 0.1482, 0.2643, 0.8462], ["O", 0.8, 0.4179, 0.9594], ["O", 0.1138, 0.0997, 0.9755], ["O", 0.2941, 0.4917, 0.5545], ["O", 0.9463, 0.8317, 0.562], ["O", 0.1257, 0.2388, 0.4975], ["O", 0.269, 0.7704, 0.7196], ["Dy", 0.4762, 0.798, 0.711], ["O", 0.7004, 0.9305, 0.5311], ["Ti", 0.2661, 0.75, 0.9409], ["O", 0.5851, 0.111, 0.4791], ["Ti", 0.3961, 0.0073, 0.7838], ["O", 0.0709, 0.9656, 0.8449], ["O", 0.8331, 0.0545, 0.5859], ["Ti", 0.1997, 0.2549, 0.6509], ["O", 0.0357, 0.0984, 0.7697], ["O", 0.6379, 0.6243, 0.9818], ["O", 0.7999, 0.537, 0.8718]]}, "structure_after_r2scan": {"lattice_angstrom": [[11.115, 0.0, 0.0], [0.0, 11.115, 0.0], [0.0, 0.0, 30.788]], "sites_fractional": [["Ga", 0.9877, 0.9761, 0.4472], ["Ga", 0.2452, 0.2784, 0.4554], ["Ga", 0.99, 0.4741, 0.4529], ["Ga", 0.3014, 0.7811, 0.4627], ["Ga", 0.4998, 0.9979, 0.4488], ["Ga", 0.7235, 0.2007, 0.4555], ["Ga", 0.4868, 0.4625, 0.451], ["Ga", 0.7511, 0.7737, 0.4504], ["P", 0.1275, 0.3834, 0.4039], ["As", 0.3587, 0.1262, 0.4104], ["P", 0.1409, 0.8688, 0.412], ["As", 0.3824, 0.6252, 0.4118], ["P", 0.6287, 0.3579, 0.4097], ["As", 0.8734, 0.119, 0.4039], ["P", 0.6253, 0.8814, 0.4026], ["As", 0.8705, 0.6218, 0.4117], ["Ga", 0.0061, 0.2516, 0.3615], ["Ga", 0.242, 1.0, 0.3623], ["Ga", 0.0066, 0.7452, 0.365], ["Ga", 0.2499, 0.5084, 0.3618], ["Ga", 0.4991, 0.2437, 0.3635], ["Ga", 0.7458, 0.0005, 0.3583], ["Ga", 0.5051, 0.7474, 0.3618], ["Ga", 0.7437, 0.4969, 0.3639], ["P", 0.125, 0.125, 0.3159], ["As", 0.375, 0.375, 0.3159], ["P", 0.125, 0.625, 0.3159], ["As", 0.375, 0.875, 0.3159], ["P", 0.625, 0.125, 0.3159], ["As", 0.875, 0.375, 0.3159], ["P", 0.625, 0.625, 0.3159], ["As", 0.875, 0.875, 0.3159], ["Ga", 0.0044, 0.0, 0.2708], ["Ga", 0.2456, 0.25, 0.2708], ["Ga", 0.0044, 0.5, 0.2708], ["Ga", 0.2456, 0.75, 0.2708], ["Ga", 0.5044, 0.0, 0.2708], ["Ga", 0.7456, 0.25, 0.2708], ["Ga", 0.5044, 0.5, 0.2708], ["Ga", 0.7456, 0.75, 0.2708], ["P", 0.125, 0.375, 0.2256], ["As", 0.375, 0.125, 0.2256], ["P", 0.125, 0.875, 0.2256], ["As", 0.375, 0.625, 0.2256], ["P", 0.625, 0.375, 0.2256], ["As", 0.875, 0.125, 0.2256], ["P", 0.625, 0.875, 0.2256], ["As", 0.875, 0.625, 0.2256], ["Ga", 0.0044, 0.25, 0.1805], ["Ga", 0.2456, 0.0, 0.1805], ["Ga", 0.0044, 0.75, 0.1805], ["Ga", 0.2456, 0.5, 0.1805], ["Ga", 0.5044, 0.25, 0.1805], ["Ga", 0.7456, 0.0, 0.1805], ["Ga", 0.5044, 0.75, 0.1805], ["Ga", 0.7456, 0.5, 0.1805], ["P", 0.125, 0.125, 0.1354], ["As", 0.375, 0.375, 0.1354], ["P", 0.125, 0.625, 0.1354], ["As", 0.375, 0.875, 0.1354], ["P", 0.625, 0.125, 0.1354], ["As", 0.875, 0.375, 0.1354], ["P", 0.625, 0.625, 0.1354], ["As", 0.875, 0.875, 0.1354], ["Ga", 0.9955, 0.0099, 0.0883], ["Ga", 0.2457, 0.2479, 0.0914], ["Ga", 0.0049, 0.502, 0.0883], ["Ga", 0.2418, 0.7527, 0.0914], ["Ga", 0.5107, 0.9951, 0.088], ["Ga", 0.7472, 0.2485, 0.0887], ["Ga", 0.5044, 0.5, 0.0926], ["Ga", 0.7486, 0.7506, 0.0862], ["P", 0.1325, 0.3744, 0.0451], ["As", 0.3687, 0.1167, 0.0448], ["P", 0.1179, 0.8777, 0.0474], ["As", 0.3805, 0.631, 0.0495], ["P", 0.6232, 0.3771, 0.0468], ["As", 0.8727, 0.1387, 0.0357], ["P", 0.6319, 0.8809, 0.0365], ["As", 0.8785, 0.6238, 0.0383], ["Ga", 0.0355, 0.2464, 0.9936], ["Ga", 0.2231, 0.0085, 0.0004], ["Ga", 0.984, 0.7826, 0.9971], ["Ga", 0.2733, 0.4916, 0.0056], ["Ga", 0.4803, 0.268, 0.0077], ["Ga", 0.7675, 0.9945, 0.9853], ["Ga", 0.5227, 0.7242, 0.9996], ["Ga", 0.7241, 0.5094, 0.998], ["Ti", 0.3297, 0.5243, 0.6759], ["Ti", 0.7943, 0.6371, 0.8258], ["O", 0.2477, 0.9289, 0.9472], ["O", 0.8869, 0.6847, 0.6286], ["O", 0.4666, 0.2488, 0.868], ["O", 0.9395, 0.1173, 0.8913], ["Ti", 0.1884, 0.8834, 0.6722], ["Ti", 0.1165, 0.6802, 0.7296], ["O", 0.0193, 0.1704, 0.6341], ["Ti", 0.7034, 0.6245, 0.7173], ["Ti", 0.6331, 0.9055, 0.8223], ["O", 0.2939, 0.393, 0.8083], ["Ti", 0.4288, 0.4263, 0.5393], ["Dy", 0.6194, 0.1145, 0.5497], ["O", 0.5014, 0.4781, 0.598], ["O", 0.8794, 0.2829, 0.7252], ["O", 0.4767, 0.2719, 0.5647], ["O", 0.79, 0.1594, 0.5104], ["O", 0.3831, 0.4978, 0.7304], ["Ti", 0.9135, 0.8831, 0.7115], ["O", 0.3195, 0.377, 0.648], ["O", 0.3035, 0.1714, 0.6246], ["Ti", 0.0156, 0.141, 0.833], ["Ti", 0.4182, 0.4858, 0.7878], ["Ti", 0.5305, 0.6322, 0.6087], ["O", 0.8827, 0.9041, 0.6451], ["O", 0.0494, 0.3504, 0.9462], ["O", 0.8759, 0.4675, 0.6329], ["Ti", 0.7786, 0.0969, 0.8766], ["O", 0.5382, 0.4969, 0.5072], ["Ti", 0.9394, 0.8757, 0.8118], ["Ti", 0.4351, 0.3435, 0.921], ["O", 0.5007, 0.2085, 0.9503], ["Ti", 0.9696, 0.2324, 0.5072], ["O", 0.667, 0.7508, 0.5868], ["O", 0.2217, 0.7271, 0.5104], ["O", 0.3083, 0.0872, 0.8745], ["O", 0.0826, 0.7689, 0.9486], ["O", 0.1766, 0.5719, 0.6793], ["Ti", 0.1502, 0.442, 0.9171], ["O", 0.2383, 0.1124, 0.794], ["Ti", 0.5621, 0.8083, 0.5306], ["O", 0.8486, 0.9516, 0.7674], ["O", 0.0485, 0.7717, 0.6785], ["O", 0.9845, 0.4088, 0.7892], ["O", 0.4364, 0.8715, 0.4843], ["Ti", 0.3815, 0.7728, 0.842], ["Dy", 0.4951, 0.0643, 0.9006], ["O", 0.9006, 0.9069, 0.9671], ["O", 0.5463, 0.4518, 0.9072], ["O", 0.371, 0.3633, 0.4804], ["O", 0.1511, 0.5835, 0.7766], ["Dy", 0.0544, 0.9653, 0.9231], ["O", 0.2787, 0.3468, 0.898], ["O", 0.0589, 0.5333, 0.5027], ["O", 0.4038, 0.7522, 0.9589], ["Ti", 0.9311, 0.3206, 0.6167], ["O", 0.792, 0.236, 0.647], ["O", 0.8653, 0.881, 0.4728], ["O", 0.5901, 0.8766, 0.6579], ["O", 0.4611, 0.7047, 0.5628], ["O", 0.5371, 0.9285, 0.7727], ["O", 0.9888, 0.0549, 0.5019], ["O", 0.317, 0.8703, 0.8025], ["O", 0.8537, 0.1622, 0.8172], ["Ti", 0.8478, 0.1378, 0.7553], ["O", 0.804, 0.5755, 0.7702], ["O", 0.5529, 0.395, 0.8006], ["O", 0.7048, 0.0474, 0.929], ["O", 0.6813, 0.2067, 0.756], ["Ti", 0.166, 0.1049, 0.7387], ["O", 0.7973, 0.9409, 0.8485], ["O", 0.706, 0.2651, 0.8695], ["O", 0.0111, 0.8014, 0.7582], ["Ti", 0.8752, 0.0805, 0.6388], ["O", 0.2171, 0.5602, 0.9527], ["Ti", 0.0075, 0.5576, 0.6441], ["O", 0.5548, 0.3076, 0.6725], ["O", 0.417, 0.6283, 0.8168], ["O", 0.5068, 0.8763, 0.8624], ["Ti", 0.4489, 0.2671, 0.624], ["O", 0.6619, 0.6346, 0.6573], ["Ti", 0.8941, 0.4455, 0.7424], ["Ti", 0.1287, 0.4528, 0.813], ["Ti", 0.8495, 0.9736, 0.5271], ["Ti", 0.4839, 0.9673, 0.6254], ["O", 0.9743, 0.5505, 0.7076], ["Ti", 0.6973, 0.2928, 0.6971], ["Ti", 0.5881, 0.2386, 0.8139], ["O", 0.3223, 0.01, 0.7277], ["O", 0.924, 0.7299, 0.8372], ["Ti", 0.7053, 0.4109, 0.9001], ["O", 0.1333, 0.8996, 0.6175], ["O", 0.9384, 0.3052, 0.5606], ["O", 0.3516, 0.9047, 0.6542], ["O", 0.0831, 0.3949, 0.6308], ["O", 0.3821, 0.3848, 0.9798], ["O", 0.501, 0.9513, 0.5687], ["O", 0.1824, 0.236, 0.7055], ["Ti", 0.7441, 0.7708, 0.6371], ["O", 0.7285, 0.4483, 0.7119], ["O", 0.4475, 0.1687, 0.7958], ["Ti", 0.1613, 0.6018, 0.5387], ["O", 0.0983, 0.5093, 0.866], ["O", 0.8463, 0.0525, 0.7006], ["O", 0.6199, 0.0738, 0.8432], ["O", 0.0841, 0.6461, 0.5945], ["O", 0.646, 0.7235, 0.4927], ["O", 0.677, 0.7471, 0.8196], ["Ti", 0.3014, 0.217, 0.843], ["Ti", 0.0034, 0.8015, 0.607], ["O", 0.7919, 0.7717, 0.7071], ["O", 0.9041, 0.3373, 0.4689], ["O", 0.0919, 0.9897, 0.7031], ["O", 0.4211, 0.6532, 0.6563], ["O", 0.2654, 0.7491, 0.8812], ["O", 0.5396, 0.1221, 0.6253], ["O", 0.5685, 0.6665, 0.7385], ["O", 0.1227, 0.2615, 0.842], ["O", 0.7692, 0.4088, 0.9522], ["O", 0.1073, 0.1056, 0.9727], ["O", 0.2828, 0.4968, 0.5506], ["O", 0.9315, 0.8586, 0.5601], ["O", 0.1274, 0.2483, 0.4956], ["O", 0.2529, 0.7687, 0.7176], ["Dy", 0.4547, 0.8091, 0.7096], ["O", 0.6883, 0.936, 0.5249], ["Ti", 0.2534, 0.755, 0.9397], ["O", 0.5804, 0.1217, 0.4773], ["Ti", 0.3802, 0.0133, 0.7809], ["O", 0.0478, 0.9705, 0.8415], ["O", 0.8052, 0.0614, 0.5864], ["Ti", 0.1836, 0.2601, 0.6471], ["O", 0.0214, 0.129, 0.7688], ["O", 0.6315, 0.6261, 0.9757], ["O", 0.7754, 0.5261, 0.8667]]}, "definitions": "The barrier for holes is the channel's valence edge less the insulator's, and that for electrons is the insulator's conduction edge less the channel's. By our own rule, the glass's valence edge passes over one filled level for every 20 anions, which in oxides usually puts it 0.2 to 0.7 eV under the highest, and with nitrogen can put it further. Its conduction edge passes over up to as many empty levels that are spread over fewer than ten atoms.", "run_times": ["r²SCAN and HSE06 on the channel's crystal in our DFT code (8 atoms): 49 s on 16 vCPUs (AMD EPYC).", "melt, quench and vibrations of the glass with PET-MAD, 6 runs (106 atoms): 1,213 to 2,264 s each on 4 vCPUs (AMD EPYC, Intel Xeon).", "r²SCAN relaxation of the glass in our DFT code, 6 runs (106 atoms): 212 to 437 s each on 16 vCPUs (AMD EPYC, Intel Xeon).", "levels of the glass in our DFT code, once with HSE06 and twice with dielectric-dependent PBE0, 6 runs (106 atoms): 451 to 888 s each on 16 vCPUs (AMD EPYC, Intel Xeon).", "melt and quench of the insulator on the channel with PET-MAD, 10 runs (224 atoms): 510 to 1,160 s each on 16 vCPUs (AMD EPYC, Intel Xeon).", "r²SCAN relaxation of the stack in our DFT code, 10 runs (224 atoms): 182 to 476 s each on 16 vCPUs (AMD EPYC, Intel Xeon)."]}